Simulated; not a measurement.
{"film": "amorphous Al₂SiO₅", "guest": "Zn", "charge": "+2", "method": "Plane-wave PAW DFT in our DFT code, at Γ, in fixed periodic cells with one added atom of the guest. Many starts were proposed by a learned potential, and r²SCAN found every structure here, with a cutoff of 330 eV, coarse grids and a held total spin. Energies are single points at those structures, with a free spin and the program's search for lower electronic states, in r²SCAN, r²SCAN+rVV10 and PBEsol at 570 eV, and in HSE06 and DD-PBE0 at 510 eV. (The cutoffs are smooth, and the program's warnings quote their upper ends, 10% higher.) Another method may prefer another site, spin or path than r²SCAN's. DD-PBE0 is PBE0 with 1/ε∞ of exact exchange, here 0.39. A full shell with a wide gap was tested for a magnetic state only in r²SCAN. There is no spin–orbit coupling, and no thermal or zero-point term. A cell's highest filled and lowest empty Kohn–Sham levels are given where they lie at the guest, shifted for its images, which can put them outside the gap.", "cells": "The film is modelled by 6 periodic cells, with no surface, which were chosen from 8 for a low energy, a wide gap and few dangling bonds. First the learned potential PET-MAD-S 1.6 quenched them from the melt at a median rate of about 70 K/ps, with springs to keep hot anions from pairing. r²SCAN, in an earlier build of our DFT code, then aged each by keeping whichever of over 100 local disturbances lowered it, and r²SCAN+rVV10 relaxed it to zero stress. This record uses 2 of them.", "check_against_measurements": "This film and charge haven't been checked. In the method's main check, which it missed, singly charged ions' barriers in SiO₂ and As₂Se₃ were about a quarter too low. Six looser comparisons were from 56% too low to 31% too high, and four disputed or doubtful measurements were missed by factors of 2 to 9.", "known_errors": "Cells' barriers scatter by a median 21% of their mean. A missed chain leaves a barrier too high, and a missed site too low. Searched twice as hard from another seed, 11 barriers under 2.8 eV moved by a mean of 7% (37% at worst). Higher ones are usually too high: 11 moved by a mean of 12% (39% at worst), mostly downwards. The RPA, at r²SCAN's structures, differed from 113 full shells' barriers by a mean of 4%, and VASP's r²SCAN from 14 barriers by 1%. In cells four times as large, 9 barriers at charge +1 moved by a mean of 1.4%, and 3 other saddles weren't found again. Real films have rarer and deeper traps, and other defects, than a few small cells do.", "film_alone": {"atoms_in_a_cell": {"Al": 28, "O": 70, "Si": 14}, "density_g_per_cm3": 2.85, "r²SCAN_permittivity_at_Γ_as_a_median_of_three_cells": {"static": 6.53, "optical": 2.55}, "gap_at_Γ_eV": {"r²SCAN": 4.64, "r²SCAN+rVV10": 4.55, "PBEsol": 3.92, "HSE06": 5.75, "DD-PBE0": 7.94}}, "definitions": "A cell's barrier is the highest top on the lowest chain of hops found that takes the guest from its lowest site to a site at least 10 Å away, and counts from the lowest site. The search, in r²SCAN, pulled the guest from the low sites in many directions, ran elastic bands between some of them, converged the saddles that mattered, and relaxed to both sides of each. The other methods were run only at the first site and r²SCAN's one or two highest tops, so they can miss their own highest. It's that atom's own barrier, with no field and no other defect. The charge is the whole cell's, and the barrier has no correction for its images. The film's strain energy is that of its atoms as they stand, with the guest taken away, over the untouched film. Its lasting change compares the last site with the first, each emptied and relaxed. Two of the film's atoms count as bonded up to 0.33 Å over their covalent radii's sum, unless both are Si, Ge, B or P and they share two or more N, O or C neighbours. A bond is listed as broken or made only if their distance also changes by over 0.5 Å, and a metal's contacts with metals, Si or Ge aren't listed.", "this_charge's_mean_energy_over_the_stablest_at_mid-gap_eV": {"r²SCAN": 0.0, "HSE06": 0.0}, "mean_barrier_eV": {"r²SCAN": 2.3, "r²SCAN+rVV10": 2.31, "PBEsol": 2.15, "HSE06": 2.28, "DD-PBE0": 2.33}, "methods_spread_percent_of_r²SCAN's": 8, "methods_agree_on_the_cells'_order": false, "rates": {"about": "log₁₀ of the rate a second of such a move, from each method's mean barrier, with an assumed prefactor of 10¹³ a second, no field, and the film and the charge unchanged. An error of 0.2 eV is 1.5 powers of ten at 400 °C.", "100 °C": {"r²SCAN": -18.1, "r²SCAN+rVV10": -18.2, "PBEsol": -16.0, "HSE06": -17.8, "DD-PBE0": -18.5, "r²SCAN's_slowest_and_fastest_cells": [-18.9, -17.2]}, "400 °C": {"r²SCAN": -4.2, "r²SCAN+rVV10": -4.3, "PBEsol": -3.1, "HSE06": -4.1, "DD-PBE0": -4.4, "r²SCAN's_slowest_and_fastest_cells": [-4.7, -3.8]}}, "by_cell": {"cell 1": {"search": "406 pulls and 16 bands met 119 sites and 25 converged saddles, in 13,944 force calls, of which the last 3,727 gained little or nothing. It had gone on from a lower site that was found after it first ended.", "barrier_eV": {"r²SCAN": 2.36, "r²SCAN+rVV10": 2.38, "PBEsol": 2.28, "HSE06": 2.26, "DD-PBE0": 2.19}, "r²SCAN": {"lowest_site": {"film's_bonds_changed": {"broken": {"Al–O": 4, "Si–O": 1}, "made": {"Al–O": 4, "Si–O": 1}}, "neighbours_Å": "O 1.94, O 1.99, O 2.02, O 2.32", "guest's_Bader_charge_e": 1.36, "cell's_moment_μB": 0, "film's_strain_energy_eV": 3.04, "atoms_within_3.6_Å_of_the_guest_xyz": "O 0.45 -0.70 1.75; O 0.71 -1.06 -1.52; O -1.17 1.53 -0.63; O 0.71 1.88 1.15; O -0.77 -2.60 0.19; Al 1.56 0.69 2.26; Al -1.08 2.59 0.90; Al 0.21 -2.75 -1.25; O -1.55 -0.12 -2.67; Si -2.19 1.22 -1.88; Al 0.24 -2.58 1.80; Al 0.09 -0.60 -3.12; O -2.08 1.57 1.94; O 3.07 0.11 1.25; O 2.33 -2.46 0.76"}, "highest_top": {"distance_from_the_lowest_site_Å": 4.1, "film's_bonds_changed_since_then": {"broken": {"Al–O": 6}, "made": {"Al–O": 2, "Si–O": 1}}, "neighbours_Å": "O 1.94, O 1.97, O 2.01, O 2.16, O 2.48", "guest's_Bader_charge_e": 1.36, "cell's_moment_μB": 0, "film's_strain_energy_eV": 3.17, "atoms_within_3.6_Å_of_the_guest_xyz": "O -1.63 -0.98 -0.39; O 1.38 0.88 1.10; O 0.83 -1.77 -0.48; O -0.91 1.86 0.61; Si 0.69 2.19 0.44; O 0.83 2.03 -1.15; Si -0.67 -2.39 -0.59; Al 2.75 -0.22 0.72; O 2.67 -0.06 -1.16; Si -2.84 -0.19 -1.18; O -0.12 -1.08 3.02; O -1.00 -3.15 0.80; Al -2.12 2.68 -0.40; O -2.36 0.18 -2.65; Al 2.60 -1.87 -1.55; O -3.30 1.25 -0.55"}, "hops": [{"top_eV": 0.94, "top_is": "the highest point of a pull or a band, as no saddle converged", "neighbours_at_the_top_Å": "O 1.91, O 1.92, O 2.37", "next_site_eV": 0.24, "neighbours_there_Å": "O 1.88, O 1.98, O 2.06", "guest_moves_Å": 1.3, "film's_largest_move_Å": 0.9}, {"top_eV": 2.36, "neighbours_at_the_top_Å": "O 1.94, O 1.97, O 2.01, O 2.16, O 2.48", "next_site_eV": 0.32, "neighbours_there_Å": "O 1.95, O 2.00, O 2.11, O 2.13", "guest_moves_Å": 4.7, "film's_largest_move_Å": 0.8, "lesser_sites_passed": 1}, {"top_eV": 1.34, "neighbours_at_the_top_Å": "O 1.96, O 2.04, O 2.10, O 2.11", "next_site_eV": 0.57, "neighbours_there_Å": "O 2.09, O 2.11, O 2.13, O 2.16, O 2.23", "guest_moves_Å": 1.4, "film's_largest_move_Å": 1.5, "lesser_sites_passed": 1}, {"top_eV": 1.97, "neighbours_at_the_top_Å": "O 1.93, O 1.93, O 1.96, O 1.99", "next_site_eV": 0.88, "neighbours_there_Å": "O 2.02, O 2.09, O 2.10, O 2.14, O 2.24", "guest_moves_Å": 3.5, "film's_largest_move_Å": 0.8, "lesser_sites_passed": 2}, {"top_eV": 1.36, "neighbours_at_the_top_Å": "O 1.92, O 1.96, O 2.30", "next_site_eV": 0.89, "neighbours_there_Å": "O 1.88, O 2.02, O 2.08, O 2.15", "guest_moves_Å": 2.8, "film's_largest_move_Å": 0.3}], "film's_bonds_changed_at_the_end": {"broken": {"Al–O": 4, "Si–O": 1}, "made": {"Al–O": 3, "Si–O": 1}}, "lasting_change_in_the_film_eV": -0.05}}, "cell 2": {"search": "230 pulls and 6 bands met 75 sites and 17 converged saddles, in 7,006 force calls, of which the last 3,914 gained little or nothing.", "barrier_eV": {"r²SCAN": 2.24, "r²SCAN+rVV10": 2.23, "PBEsol": 2.01, "HSE06": 2.3, "DD-PBE0": 2.46}, "r²SCAN": {"lowest_site": {"film's_bonds_changed": {"broken": {"Al–O": 4, "Si–O": 1}, "made": {"Al–O": 2, "Si–O": 1}}, "neighbours_Å": "O 1.98, O 2.09, O 2.10, O 2.12, O 2.26", "guest's_Bader_charge_e": 1.43, "cell's_moment_μB": 0, "film's_strain_energy_eV": 1.87, "atoms_within_3.6_Å_of_the_guest_xyz": "O -0.47 1.92 -0.07; O -0.81 -1.19 -1.52; O 1.29 0.13 -1.65; O 1.02 -1.81 0.41; O -0.92 0.68 1.95; Si 0.47 -0.97 -2.53; Si -0.86 2.26 1.50; O -2.06 -1.87 0.72; Si -2.26 -1.71 -0.87; Al 2.56 -1.18 0.98; O 3.06 0.36 0.30; Si 0.55 -3.38 0.28; Al -0.88 3.06 -1.36; Si -1.30 -0.18 3.29; O -3.24 -0.60 -1.38"}, "highest_top": {"distance_from_the_lowest_site_Å": 7.6, "film's_bonds_changed_since_then": {"broken": {"Al–O": 2, "Si–O": 1}, "made": {"Al–O": 2, "Si–O": 1}}, "neighbours_Å": "O 1.85, O 1.88, O 2.01", "guest's_Bader_charge_e": 1.31, "cell's_moment_μB": 0, "film's_strain_energy_eV": 3.02, "atoms_within_3.6_Å_of_the_guest_xyz": "O -0.11 0.01 1.85; O 0.01 -1.07 -1.55; O 1.79 0.50 -0.78; O -1.11 -2.12 0.76; Si 1.54 -0.63 -2.00; Si -1.23 1.10 2.21; Al -1.40 -2.18 -0.98; O -2.34 1.03 1.09; Al 0.31 -1.71 2.33; Al 2.64 1.43 0.47; Al -2.96 0.59 -0.44; O -2.24 1.71 -1.53; O -2.86 -1.12 -0.97; O 2.03 1.39 2.18; O -0.42 2.52 2.17; O 1.84 3.04 0.52"}, "hops": [{"top_eV": 1.49, "neighbours_at_the_top_Å": "O 1.98, O 2.07, O 2.14", "next_site_eV": 0.86, "neighbours_there_Å": "O 1.88, O 1.97, O 2.01, O 2.16", "guest_moves_Å": 4.8, "film's_largest_move_Å": 1.0, "lesser_sites_passed": 2}, {"top_eV": 1.52, "neighbours_at_the_top_Å": "O 1.91, O 1.97, O 2.02, O 2.21, O 2.43", "next_site_eV": 0.73, "neighbours_there_Å": "O 1.90, O 1.97, O 2.02, O 2.17", "guest_moves_Å": 0.2, "film's_largest_move_Å": 1.2, "lesser_sites_passed": 1}, {"top_eV": 2.24, "neighbours_at_the_top_Å": "O 1.85, O 1.88, O 2.01", "next_site_eV": 0.81, "neighbours_there_Å": "O 1.89, O 1.95, O 2.04, O 2.32", "guest_moves_Å": 4.4, "film's_largest_move_Å": 0.8, "lesser_sites_passed": 1}, {"top_eV": 1.68, "neighbours_at_the_top_Å": "O 1.90, O 1.93, O 2.00, O 2.43", "next_site_eV": 0.98, "neighbours_there_Å": "O 1.95, O 2.03, O 2.04, O 2.09", "guest_moves_Å": 0.3, "film's_largest_move_Å": 1.2}, {"top_eV": 1.28, "neighbours_at_the_top_Å": "O 1.89, O 2.04, O 2.10, O 2.39", "next_site_eV": 0.92, "neighbours_there_Å": "O 1.95, O 2.10, O 2.11, O 2.13, O 2.28", "guest_moves_Å": 2.1, "film's_largest_move_Å": 0.8}, {"top_eV": 2.04, "neighbours_at_the_top_Å": "O 1.82, O 1.91, O 2.20", "next_site_eV": 0.55, "neighbours_there_Å": "O 1.93, O 2.05, O 2.06, O 2.12, O 2.47", "guest_moves_Å": 3.5, "film's_largest_move_Å": 0.6}], "film's_bonds_changed_at_the_end": {"made": {"Al–O": 1}}, "lasting_change_in_the_film_eV": 0.0}}}, "run_times": ["further relaxations at one charge, in r²SCAN at the searches' cutoff, in our DFT code, 2 runs (113 atoms): 782 to 917 s each on 8 vCPUs (AMD EPYC).", "a stretch of the search for hops, in r²SCAN at the searches' cutoff, in our DFT code, 3 runs (113 atoms): 799 to 7,286 s each on 16 vCPUs (AMD EPYC).", "relaxations of the film with the guest taken out, in r²SCAN at the searches' cutoff, in our DFT code, 3 runs (112 atoms): 345 to 1,032 s each on 4 vCPUs (AMD EPYC 9755, Intel Xeon).", "single points in r²SCAN, with the search for lower states, in our DFT code, 8 runs (112 to 113 atoms): 54 to 1,212 s each on 8 vCPUs (AMD EPYC, AMD EPYC 9755, Intel Xeon).", "a stretch of the search for hops, in r²SCAN at the searches' cutoff, in our DFT code (113 atoms): 909 s on one H100.", "bands that could complete a lower chain, in r²SCAN at the searches' cutoff, in our DFT code (113 atoms): 36 s on one H100.", "single points in r²SCAN, then r²SCAN+rVV10, then PBEsol, with the search for lower states, in our DFT code, 5 runs (113 atoms): 68 to 189 s each on 8 vCPUs (AMD EPYC, AMD EPYC 9755, Intel Xeon).", "single points in HSE06, then DD-PBE0, with the search for lower states, in our DFT code, 5 runs (113 atoms): 14 to 26 s each on one H100."]}